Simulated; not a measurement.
{"fragment": "H2O", "formula": "H2O", "covered_by": "O*, 15 in the cell, or 12.1 a nm²", "face": "tetragonal MoSi₂(112)", "about": "Part of a network of reactions for the thermal atomic layer deposition of MoSi2 on itself. The slab was cut from the crystal at rev-vdW-DF2's lattice (a = 3.215, c = 7.867 Å), and is 8.3 Å thick, with its lowest 57% of atoms held and Si outermost. In rev-vdW-DF2 it had the lowest surface energy of 19 endings of 9 low-index faces that aren't polar, each in its smallest cell, at chemical potentials midway between those of the film's equilibria with its two neighbouring solids. In rev-vdW-DF2's tests of this slab with Cl, CO and an adatom, a finer k-mesh than the energies' moved an energy of adsorption by up to 0.02 eV (1.8%), a wider cell (where the site was the same) by 0.03 eV (2.3%), and more held layers by 0.09 eV (7.4%), where the percentages are of those energies' mean size. Its outer atoms shift off their symmetric places, in patterns that lie within 0.02 eV a cell of one another. The film is taken to be this form of the crystal, though it may grow in another, or be amorphous.", "method": "Plane-wave PAW DFT in our DFT code. rev-vdW-DF2 made the structures and vibrations, from starts that learned potentials proposed, and r²SCAN+rVV10, optB88-vdW and RPBE are single points on those structures. optB88-vdW is close kin to rev-vdW-DF2, so their agreement shows little. RPBE has no dispersion, so it binds large fragments too weakly, to the slab and to each other. A star marks what is adsorbed. Energies are electronic, with no zero-point energy unless they say so. PET-MAD ran with D3 dispersion. The slab is Mo24Si60, with its lowest 48 atoms held, in a cell of 1.24 nm² by 25 Å, with a dipole correction. Its k-mesh is 2×2 shifted for structures and 3×3 for energies, which are extrapolated from a Gaussian smearing of 0.2 eV. Each energy had a search for lower electronic states. rev-vdW-DF2's also tested for a magnet, and the other methods have spin only where it found one. In a bond or a structure the slab's atoms are marked (s) and the layer's (l), and z is from the slab's highest atom under the layer alone. Atoms count as bonded within 1.22 times the sum of their covalent radii plus 0.1 Å, and hollows of different stacking aren't told apart. Wavenumbers are with the slab held still, so by the reduced mass the stretch of a bond to one of its atoms is too low, by up to about half where that atom is much the lighter. The layer is held still too, so the stretch of a heavy atom's bond to one of its light atoms can be several times too low. The layer's copies are spectators, and whatever the equation names is added to them. Every structure has that same count, which stay whole on the slab but are arranged anew, and its energy is taken against the layer alone, as its own search arranged it, which needn't be the lowest way. What is added can squeeze the spectators into the rest of a small cell, which can cost more than on a wide face at this coverage. Only a metal atom that is added, bare or in a complex, may bond to spectators, and not if one of its ligands is their like. Any other bond to one counts as another species, and so as another step. Whether such a layer would form, or last at a process's temperature, isn't tested here.", "the_layer_alone_in_rev-vdW-DF2": {"copies_by_their_bonds": {"O to 2 Si": 9, "O to 1 Mo and 2 Si": 6}, "it_rebuilds_the_face": "It moves atoms of the slab by up to about 1.5 Å."}, "known_errors": ["Against 9 binding energies of H, O and small molecules on Ru, Rh and Ir, derived from measurements, the mean absolute error was 0.33 eV (29% of the mean size) in rev-vdW-DF2, 0.49 (43%) in r²SCAN+rVV10, 0.33 (29%) in optB88-vdW and 0.29 (25%) in RPBE. In rev-vdW-DF2, all of them were too strong. RPBE's error is mostly that of NH₃ and two alkanes, which it binds too weakly or not at all. In rev-vdW-DF2, 7 differences between them of over 0.2 eV (0.61 on average) were 25% off, and 100% had the right sign. So rev-vdW-DF2 missed our pass mark (0.2 eV and 25%, with differences under 50% off and 85% right in sign). Trends between faces are barely tested. No measured case had a halogen, a precursor or a large ligand, or was on Mo or a compound.", "That check is of clean faces. Among spectators only two values were checked, water's binding among O on Ru and CO's barrier to burning among O on Rh (with 0.44 of a layer, against the measured 0.5), and the mean absolute error was 0.18 eV (20% of the mean size) in rev-vdW-DF2, 0.33 (37%) in r²SCAN+rVV10, 0.18 (21%) in optB88-vdW and 0.27 (30%) in RPBE. These are too few for a pass.", "A lower arrangement may exist. A fragment that is no step's reactant has seldom had such a start.", "Of 161 random states and tops on covered faces, a search twice as long from another seed found one lower by over 0.1 eV for 29 (18%), by 1.12 eV at most, and only a higher one for 25. It found one for 1 of the 2 that had none.", "In 14 random cases with no spin in the narrower cells, VASP's r²SCAN+rVV10 gave the saddles' heights over their two ends within 0.008 eV of this program's on average (1.0% of their mean size), and 0.04 eV at worst."], "search": "The learned potential PET-MAD relaxed 68 starts, and then 32 changes to the lowest. Some were set aside, as it bonded to a spectator (21 starts); one of the slab's atoms left its site (4 starts). Another learned potential relaxed the lowest again. DFT relaxed 4 of the proposed structures.", "reaction": "H2O(g) → H2O*", "its_energy_eV": {"covered": {"rev-vdW-DF2": -1.29, "r²SCAN+rVV10": -1.41, "optB88-vdW": -1.32, "RPBE": -0.8, "range": "0.61 eV, 51% of their mean size (0.12 eV without RPBE)", "signs": "agree"}, "clean": {"rev-vdW-DF2": -0.44, "r²SCAN+rVV10": -0.56, "optB88-vdW": -0.42, "RPBE": -0.13}}, "rise_from_the_clean_face_eV": {"rev-vdW-DF2": -0.85, "r²SCAN+rVV10": -0.85, "optB88-vdW": -0.9, "RPBE": -0.66, "range": "0.24 eV, 29% of their mean size (0.05 eV without RPBE)", "signs": "agree"}, "in_rev-vdW-DF2": {"bonded": "O to 1 Si", "bonded_on_the_clean_face": "O to 1 Si", "bonds_to_the_slab_Å": {"O1–Si(s)": [1.87]}, "own_bonds_Å": {"O1–H2": 1.02, "O1–H3": 0.98}, "bader_charge_e": -0.01, "bader_charges_e": {"O1": -1.26, "H2": 0.63, "H3": 0.62}, "work_function_eV": {"the_layer_alone": 5.82, "with_it": 5.32}, "to_the_nearest_spectators_Å": ["H2–O(l) 1.73", "H2–O(l) 2.52", "O1–O(l) 2.66"], "structure_Å": "O1 0.00 0.00 1.71; H2 0.82 0.55 1.43; H3 -0.63 0.56 2.20; Si(s) -0.77 -0.82 0.21; O(l) 2.14 1.27 0.59; O(l) -0.10 2.24 -0.21; O(l) -2.38 -0.52 0.62"}, "notes_on_the_results": {"doubts": ["H2O*, with the layer, moves an atom of the slab by about 1.44 Å, so it doesn't simply lie on the face as that was cut."]}, "run_times": ["a search for a fragment's layers with the learned potential PET-MAD (105 atoms): 2,355 s on 16 vCPUs (AMD EPYC).", "anneals by molecular dynamics, and relaxations with a learned potential, and not DFT (99 atoms): 109 s on one shared H100.", "relaxations with a learned potential, and not DFT, 2 runs (99 to 102 atoms): 1 to 2 s each on one shared H100.", "rev-vdW-DF2 relaxation of a slab in our DFT code, 9 runs (99 to 102 atoms): 56 to 205 s each on 16 vCPUs (AMD EPYC, Intel Xeon).", "rev-vdW-DF2 single point on a slab in our DFT code, with a search for lower electronic states, 3 runs (99 to 102 atoms): 24 to 204 s each on 16 vCPUs (AMD EPYC).", "a search for a fragment's poses with the learned potential PET-MAD (87 atoms): 228 s on 16 vCPUs (AMD EPYC).", "a search for a fragment's poses among spectators with the learned potential PET-MAD (102 atoms): 862 s on 16 vCPUs (Intel Xeon).", "r²SCAN+rVV10 single point on a slab in our DFT code, with a search for lower electronic states, 2 runs (99 to 102 atoms): 122 to 137 s each on 16 vCPUs (AMD EPYC).", "optB88-vdW single point on a slab in our DFT code, with a search for lower electronic states, 2 runs (99 to 102 atoms): 39 to 119 s each on 16 vCPUs (AMD EPYC, Intel Xeon).", "RPBE single point on a slab in our DFT code, with a search for lower electronic states, 2 runs (99 to 102 atoms): 28 to 36 s each on 16 vCPUs (AMD EPYC).", "rev-vdW-DF2 force constants of an adsorbate by finite differences in our DFT code (102 atoms): 686 s on 16 vCPUs (Intel Xeon)."]}